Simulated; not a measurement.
{"formula": "YNiSb", "space_group": "F-43m", "property": "electronic permittivity and Born charges", "method": {"name": "HSE06 perturbation theory, with the ions held, on the structure from r²SCAN", "program": "dft", "known_error": "In our tests of HSE06 on 19 crystals without moments, the electronic permittivity was typically 2% from the measured one, and at worst 35% too low."}, "notes": ["The indices and the reflectance, at normal incidence, hold well below the gap and above the vibrations, and the polarisability is by Clausius and Mossotti's relation.", "The structure's stability wasn't tested in HSE06.", "The values leave out spin–orbit coupling."], "caution": "Some of these results are doubtful; see the notes after them.", "values": {"electronic_permittivity": 15.0, "refractive_index": 3.87, "principal_refractive_indices": [3.874, 3.874, 3.874], "birefringence": 0.0, "reflectance_below_the_gap": 0.348, "electronic_polarisability_Å3_per_formula_unit": 12.5, "electronic_permittivity_tensor": [[15.0, 0, 0], [0, 15.0, 0], [0, 0, 15.0]], "born_charges_e": [{"site": "Y", "mean": 2.32}, {"site": "Ni", "mean": -1.97}, {"site": "Sb", "mean": -0.35}]}, "structure": {"cell": {"a": 6.33}, "sites": [["Y", "4a", 0, 0, 0], ["Ni", "4c", 0.25, 0.25, 0.25], ["Sb", "4b", 0.5, 0.5, 0.5]], "relaxed_in": "r²SCAN", "starting_structure": "a measured one from the Crystallography Open Database"}, "ground_state": {"method": "r²SCAN", "program": "dft", "energy_above_hull_meV_per_atom": 0, "magnetic_order": "none"}, "notes_on_the_results": {"notes": ["Where the gap without exact exchange is narrow or closed, as it is here, HSE06's electronic permittivity can be far off.", "The remaining notes are on the crystal's structure and ground state.", "Without spin–orbit coupling, a narrow gap in r²SCAN of a compound of Sb, Te, Hg or Tl can be too wide as well as too narrow."]}, "run_times": {"this_property": ["HSE06 single point (3 atoms, 5×5×5 k-mesh): 8 s on 16 vCPUs (AMD EPYC).", "HSE06 DFPT permittivity and Born charges with their ground state (3 atoms, 5×5×5 k-mesh, 8×8×8 non-uniform k-mesh for the field's response in a reduced basis, 3×3×3 k-mesh for the exact exchange in that response): 78 s on 16 vCPUs (AMD EPYC).", "Together these used 23 vCPU-minutes."]}}